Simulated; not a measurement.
{"about": "The threshold displacement energy is the least kinetic energy that one atom of a crystal has to be given for a defect to be left behind. It decides which ions and electrons damage the crystal in plasma etching, ion implantation and electron microscopy, and it depends strongly on the direction of the kick.", "case": "Ge, bonded to 4 Si, in SiGe (zinc blende structure), kicked in one direction (about 3° off [1 1 0], 33° from pointing at a bonded neighbour)", "series": ["Displacing Ge, bonded to 4 Si, in SiGe (zinc blende structure), as the kick's direction (indexed in cubic axes) changes", "Displacing an atom X, bonded to 4 A, in crystals AX of the zinc blende structure, with the kick's direction fixed (about 3° off [1 1 0], 33° from pointing at a bonded neighbour), as the crystal changes"], "method": "Born–Oppenheimer molecular dynamics in r²SCAN, in VASP (plane waves to 300 eV, the PAW files Si, Ge, one mean-value k-point, no spin, and Gaussian smearing of 0.1 eV), in a cell of 144 atoms at the lattice constants of r²SCAN. One atom of the relaxed crystal is given the kick, and our own velocity Verlet integrator moves the atoms on VASP's forces. Friction on the half of the atoms that lie farthest from the kick stands in for the rest of the crystal. A trajectory ends once every atom is back on a site of its own element, though not necessarily its first one, or once the damage has stopped changing. What is left is then relaxed, and counts as damage if an atom is still out of place and the cell lies over 0.5 eV above the perfect one. The kick is raised in strides of 20%, or more while no atom gets far, and the first stride that leaves damage is halved. Where an atom first went over 1.8 bonds and came back, at under two thirds of the threshold, the kicks 9.5% on either side are tried too. This ordered crystal stands in for the alloy in chips, which is random.", "limits": "The nuclei are classical and start at rest, with no thermal or zero-point motion, which would blur the threshold. The electrons stay in their lowest state without spin, so excited states and doping play no part. The cell as a whole is neutral, though a vacancy and an interstitial in it can take opposite charges. Damage counts as lasting if it's still there at the end, however small the barrier to its healing, so much of it may not survive at room temperature. A stronger kick doesn't always leave more damage, and a narrow window of damage can be missed between the kicks that were tried, or below them.", "tests_of_the_method": "The cell's size, the friction and the rules for ending a trajectory were tested without DFT, on 180 thresholds in eight classical models of Si, diamond, SiC, GaN, CdTe, quartz and MgO, against longer runs in cells of about 4,000 atoms with no friction, and with the damage relaxed in both. Of the thresholds for any damage, 60% were the same and 86% within 20%, but 8% differed by over a factor of 1.5, and those for a vacancy and an interstitial did about as well. In the same models a search in steps of 9.5% found a lower window of damage in a tenth of the cases, a median 30% lower. The PAW files' errors at short range are from two free atoms' energy in r²SCAN, in VASP at 400 eV, less that with all electrons, in PySCF. Of 24 relaxed vacancy–interstitial pairs that were drawn at random (in Al2O3, AlN, GaAs, Ge, MgO, Si3N4, SiC, SiGe, SiO2), and run for 0.5 ps at about 250 K, 24 lasted. ", "lab_check": "In tetrahedral semiconductors this method passed its check against measurements. It sets r²SCAN's least threshold for a vacancy and an interstitial, over 10 to 16 directions, against one study's least threshold for each atom, as measured by irradiation with electrons: Si in Si, 10.4 against 12.9 eV (−19%, Loferski and Rappaport, Phys. Rev. 111, 432 (1958)); Ge in Ge, 9.52 against 14.5 eV (−34%, Loferski and Rappaport, Phys. Rev. 111, 432 (1958)); C in diamond, 31.1 against 35 eV (−11%, Phys. Rev. B 14, 3690 (1976)); C in SiC (3C), 18 against 21 eV (−14%, Limoge, C. R. Physique 9, 370 (2008)); As in GaAs, 10.4 against 10 eV (+4%, Barry et al., IEEE Trans. Nucl. Sci. 37, 1726 (1990)); P in InP, 10.4 against 8 eV (+30%, Massarani and Bourgoin, Phys. Rev. B 34, 2470 (1986)); Ga in GaN, 23.7 against 19 eV (+25%, IEEE Trans. Nucl. Sci. (2002)). The median error is 19%, against a pass mark of 25%. Of the 13 pairs whose measured values differ by a factor of 1.5 or more, 11 are in the right order, against a mark of 80%, and the error in their log ratios is 32% of those ratios' size, against a mark of 50%. Our rule for an empty site was changed after InP's first results had been seen. That is 7 of the 14 atoms that were planned, and the rest were left out for their cost and their little use in chips. Indium in InP wasn't among them, as its two measurements disagree (3 to 4 eV, and 6.7), but our 10.4 eV is at least 55% over both, and with 6.7 the pairs' order would just miss its mark. Our damage may be among any element and has to last only a picosecond or less, whereas a measurement is put down to one element, and sees only defects that last far longer.", "crystal_in_r²SCAN": {"name": "SiGe (zinc blende structure)", "axes_in_which_directions_are_indexed_Å": {"a": [5.553, 0.0, 0.0], "b": [0.0, 5.553, 0.0], "c": [0.0, 0.0, 5.553]}, "volume_per_atom_Å³": 21.41, "masses_Da": {"Si": 28.08, "Ge": 72.63}, "shortest_distance_between_the_supercell's_images_Å": 16.2, "the_struck_atom's_bonds_Å": {"Si": [2.4, 2.4, 2.4, 2.4]}, "the_struck_atom's_Bader_charge": -0.37, "mean_Bader_charges": {"Si": 0.37, "Ge": -0.37}}, "direction": {"name": "about 3° off [1 1 0], 33° from pointing at a bonded neighbour", "unit_vector": [0.73, 0.683, -0.04], "atoms_near_its_line": [{"element": "Si", "ahead_Å": 2.02, "aside_Å": 1.31}, {"element": "Ge", "ahead_Å": 3.92, "aside_Å": 0.21}, {"element": "Si", "ahead_Å": 3.93, "aside_Å": 2.4}]}, "threshold_displacement_energy_in_r²SCAN": {"for_any_lasting_damage": {"eV": 26.0, "between_eV": [24.8, 27.1]}, "for_a_vacancy_and_an_interstitial": {"eV": 26.0, "between_eV": [24.8, 27.1]}, "about": "Each is the middle of the two kicks that it lies between. The second needs an empty site: one that is left over when as many sites as possible are each given an atom of their own, within 0.8 of their shortest bond, or 0.65 for an atom of another element that has a nearer site. The second is usually sought up to three times the first, or 153 eV. The first also counts switched bonds and swapped atoms, if they cost over 0.5 eV. Either counts damage among any of the crystal's elements, and not only the struck one."}, "kicks_tried_in_r²SCAN": [{"kick_eV": 6.91, "outcome": "no damage: the crystal healed", "farthest_move_of_the_struck_atom_Å": 1.7, "most_kinetic_energy_of_another_atom_eV": 1.7, "fs": 218, "steps": 54, "drift_in_energy_as_percent_of_the_kick": 0.1}, {"kick_eV": 8.29, "outcome": "no damage: the crystal healed", "farthest_move_of_the_struck_atom_Å": 1.96, "most_kinetic_energy_of_another_atom_eV": 2.1, "fs": 242, "steps": 64, "drift_in_energy_as_percent_of_the_kick": 0.2}, {"kick_eV": 9.95, "outcome": "no damage: the crystal healed", "farthest_move_of_the_struck_atom_Å": 2.2, "most_kinetic_energy_of_another_atom_eV": 2.6, "fs": 268, "steps": 74, "drift_in_energy_as_percent_of_the_kick": 0.4}, {"kick_eV": 11.9, "outcome": "no damage: the crystal healed", "farthest_move_of_the_struck_atom_Å": 2.47, "most_kinetic_energy_of_another_atom_eV": 2.9, "fs": 401, "steps": 108, "drift_in_energy_as_percent_of_the_kick": 0.5}, {"kick_eV": 14.3, "outcome": "no damage: the crystal healed", "farthest_move_of_the_struck_atom_Å": 2.76, "most_kinetic_energy_of_another_atom_eV": 3.5, "fs": 437, "steps": 114, "drift_in_energy_as_percent_of_the_kick": 0.1}, {"kick_eV": 17.2, "outcome": "no damage: the crystal healed", "farthest_move_of_the_struck_atom_Å": 3.07, "most_kinetic_energy_of_another_atom_eV": 4.1, "fs": 515, "steps": 135, "drift_in_energy_as_percent_of_the_kick": 0.0}, {"kick_eV": 20.6, "outcome": "no damage: the crystal healed", "farthest_move_of_the_struck_atom_Å": 3.4, "most_kinetic_energy_of_another_atom_eV": 4.7, "fs": 529, "steps": 146, "drift_in_energy_as_percent_of_the_kick": -0.2}, {"kick_eV": 24.8, "outcome": "not counted as damage, for its low energy, though 2 Ge and 2 Si stayed out of place", "farthest_move_of_the_struck_atom_Å": 5.06, "most_kinetic_energy_of_another_atom_eV": 5.5, "stored_energy_eV": -0.11, "fs": 1360, "steps": 323, "drift_in_energy_as_percent_of_the_kick": 0.0}, {"kick_eV": 27.1, "outcome": "counted as a vacancy and an interstitial: a chain of replacements ran 16.2 Å, right across the periodic cell, and its last atom filled the image of its own vacancy, which in a large crystal wouldn't be there", "farthest_move_of_the_struck_atom_Å": 4.91, "most_kinetic_energy_of_another_atom_eV": 6.1, "fs": 1635, "steps": 381, "drift_in_energy_as_percent_of_the_kick": 0.5}, {"kick_eV": 29.7, "outcome": "counted as a vacancy and an interstitial: a chain of replacements ran 16.2 Å, right across the periodic cell, and its last atom filled the image of its own vacancy, which in a large crystal wouldn't be there", "farthest_move_of_the_struck_atom_Å": 4.89, "most_kinetic_energy_of_another_atom_eV": 7.3, "fs": 1199, "steps": 291, "drift_in_energy_as_percent_of_the_kick": 0.0}], "course_of_the_weakest_damaging_kick_in_r²SCAN": {"kick_eV": 27.1, "columns": ["fs", "the struck atom's distance from its site, Å", "its kinetic energy, eV", "the cell's potential energy, eV"], "rows": [[5.31, 0.45, 25.71, 1.36], [8.05, 0.67, 23.81, 3.09], [12.42, 1.0, 19.87, 5.74], [18.9, 1.44, 16.06, 5.73], [25.92, 1.87, 13.59, 7.36], [38.96, 2.48, 5.34, 12.62], [58.26, 2.89, 3.2, 14.45], [88.98, 3.39, 1.53, 17.27], [132.22, 3.95, 0.64, 20.13]], "highest_potential_energy": {"eV": 21.29, "as_percent_of_the_kick": 79, "fs": 148.5, "the_struck_atom's_distance_from_its_site_Å": 4.16}, "most_kinetic_energy_of_another_atom": {"element": "Ge", "eV": 6.08, "fs": 46.8}, "closest_approaches_Å": {"Ge–Ge": 1.79, "Ge–Si": 1.79, "Si–Si": 1.97}, "error_of_the_PAW_files_for_two_free_atoms_that_close_as_percent_of_the_kick": {"Ge–Ge": 0.2, "Ge–Si": 0.2}}, "what_it_leaves_in_r²SCAN": {"kick_eV": 27.1, "outcome": "counted as a vacancy and an interstitial: a chain of replacements ran 16.2 Å, right across the periodic cell, and its last atom filled the image of its own vacancy, which in a large crystal wouldn't be there"}, "energies_by_method": {"about": "Single points in VASP, without spin, on the r²SCAN structures from the kick of 27.1 eV, each less the perfect cell's energy in the same method. They show how far the methods agree on the energies behind the threshold, and aren't thresholds themselves.", "potential_energy_of_its_highest_frame": {"r²SCAN": {"eV": 21.29}, "PBEsol": {"eV": 18.13, "percent_over_r²SCAN": -14.9}, "RPBE": {"eV": 19.18, "percent_over_r²SCAN": -9.9}, "HSE06": {"eV": 21.83, "percent_over_r²SCAN": 2.5}, "with_other_settings": {"r²SCAN on four k-points": {"eV": 21.2, "percent_over_r²SCAN": -0.4}}, "the_methods_agree_on_its_sign": true}}, "projectiles_from_r²SCAN's_threshold_for_any_damage": {"about": "The least energy with which each could hand a free atom of this element 26.0 eV, in one head-on collision. These aren't a real ion's thresholds: it loses energy on its way in and pushes on several atoms at once, but in a compound can hand on more by way of another element's atom.", "ions_eV": {"H": 481.0, "He": 131.0, "B": 57.6, "F": 39.5, "Ar": 28.4, "As": 26.0, "Xe": 28.3}, "electron_keV": 557.0}, "doubts": ["Some of these results are doubtful; see the notes after them."], "structures": {"about": "Lengths are in Å, positions are Cartesian, and atoms are counted from 0.", "primitive_cell": {"symbols": ["Si", "Ge"], "cell": [[0.0, 2.7765, 2.7765], [2.7765, 0.0, 2.7765], [2.7765, 2.7765, 0.0]], "positions": [[5.5531, 2.7765, 2.7765], [1.3883, 1.3883, 1.3883]]}, "struck_atom_of_the_primitive_cell": 1, "supercell_in_primitive_vectors": [[-5, 2, 2], [-2, 5, -1], [2, 1, -5]], "struck_atom_of_the_supercell": {"number": 1, "starts_at": [15.271, -9.718, -1.388]}}, "notes_on_the_results": {"doubts": ["At 27.1 eV the damage is inferred and wasn't seen, since its chain of replacements ran right across the periodic cell into the image of its own vacancy."]}, "run_times": ["r²SCAN relaxation of the crystal's own cell in VASP (2 atoms): 33 s on 16 vCPUs (AMD EPYC).", "r²SCAN relaxation in VASP (144 atoms): 229 s on 32 vCPUs (AMD EPYC).", "a leg of a r²SCAN trajectory in VASP, 22 runs (144 atoms): 205 to 3,665 s each on 32 vCPUs (AMD EPYC, Intel Xeon).", "r²SCAN relaxation after a trajectory, in VASP, 3 runs (144 atoms): 250 to 426 s each on 32 vCPUs (AMD EPYC, Intel Xeon).", "single points in VASP (r²SCAN, PBEsol, RPBE), 2 runs (144 atoms): 121 to 183 s each on 32 vCPUs (AMD EPYC).", "single point in VASP (r²SCAN), 2 runs (144 atoms): 234 to 242 s each on 32 vCPUs (AMD EPYC).", "single points in VASP (r²SCAN, HSE06), 2 runs (144 atoms): 1,211 to 1,276 s each on 32 vCPUs (AMD EPYC, Intel Xeon).", "r²SCAN single point in VASP, with Bader's charges by critic2 (144 atoms): 173 s on 32 vCPUs (AMD EPYC)."]}